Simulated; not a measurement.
{"formula": "BaPd2Bi2", "space_group": "P2_1/m", "property": "electric field gradients and quadrupole couplings", "method": {"name": "r²SCAN+rVV10", "program": "our DFT code", "known_error": "In our tests on 74 crystals, 83 quadrupole couplings of various elements lay typically 10% from the measured ones, and within 25% four times in five, though small ones can be far off."}, "notes": ["The gradients are for atoms at rest. Vzz is the tensor's principal value of largest size. A coupling is the size of eQVzz/h, for the isotope's tabulated quadrupole moment Q (Stone, IAEA, INDC(NDS)-0833, 2021, and for Bi arXiv:2503.19488). A site's number counts its element's sites in the structure's order. The gradients are calculated with harder PAW data than usual, which can change the gradients at elements other than Bi by about a tenth.", "Spin–orbit coupling is left out, which can move the gradients at and beside Bi. In our tests it moved some heavy elements' by next to nothing, and Bi's in Bi₂Se₃ by over half."], "caution": "Some of these results are doubtful; see the notes after them.", "values": {"sites": {"Ba": {"Vzz_1e21_V_per_m2": 2.17, "asymmetry": 0.5, "isotope": "137Ba", "quadrupole_coupling_size_MHz": 12.4, "highest_NQR_line_MHz": 6.43}, "Pd1": {"Vzz_1e21_V_per_m2": -0.72, "asymmetry": 0.57, "isotope": "105Pd", "quadrupole_coupling_size_MHz": 11.6, "highest_NQR_line_MHz": 3.28}, "Pd2": {"Vzz_1e21_V_per_m2": 2.76, "asymmetry": 0.92, "isotope": "105Pd", "quadrupole_coupling_size_MHz": 44.0, "highest_NQR_line_MHz": 11.8}, "Bi1": {"Vzz_1e21_V_per_m2": 14.4, "asymmetry": 0.63, "Vzz_axis": "at 88° to its shortest bond (to Pd)", "isotope": "209Bi", "quadrupole_coupling_size_MHz": 147, "highest_NQR_line_MHz": 23.7}, "Bi2": {"Vzz_1e21_V_per_m2": -44.8, "asymmetry": 0.21, "Vzz_axis": "at 61° to its shortest bond (to Pd)", "isotope": "209Bi", "quadrupole_coupling_size_MHz": 457, "highest_NQR_line_MHz": 75.9}}}, "structure": {"cell": {"a": 4.945, "b": 4.861, "c": 10.833, "beta": 91.46}, "sites": [["Ba", "2e", 0.2395, 0.25, 0.2417], ["Pd", "2e", 0.2513, 0.25, 0.6252], ["Pd", "2e", 0.8065, 0.25, 0.0006], ["Bi", "2e", 0.2881, 0.25, 0.8807], ["Bi", "2e", 0.7469, 0.25, 0.5016]], "relaxed_in": "r²SCAN+rVV10", "starting_structure": "a calculated one from the Materials Project"}, "ground_state": {"method": "r²SCAN+rVV10", "program": "our DFT code", "energy_above_hull_meV_per_atom": 0, "magnetic_order": "none"}, "notes_on_the_results": {"notes": ["By Löwdin's projections, Bi1's p orbital along the axis of Vzz holds 1.11 electrons, and the two across it 1.16 each on average; Bi2's p orbital along the axis of Vzz holds 1.25 electrons, and the two across it 1.02 each on average. These counts move charge from anions to cations, so they compare only between sites with like neighbours, and to about 0.03 electron. In our tests such counts followed large changes of a gradient, but not always those of about 10%.", "The gradient at Pd1 and Pd2 is what is left of large parts that cancel. In our repeats of gradients over 0.3 × 10²¹ V/m² that passed our other checks, our DFT code's and VASP's sizes differed by over a quarter at 3 of 36 sites of Pd and 12 of 55 of Pt.", "At Ba, Pd1 and Pd2, a coarser mesh of k-points may change the gradient by up to a quarter, or by 0.04 × 10²¹ V/m² where it is small.", "Where the asymmetry is near 1, Vzz's sign and axis say little.", "The remaining notes are on the crystal's structure and ground state.", "Only estimates put some other structures of this formula higher, so one may still be lower. They rest partly on a stored DFT result in our DFT code's r²SCAN, shifted by a fit to the scale of our DFT code's r²SCAN+rVV10, and partly on a structure that a learned potential relaxed, and DFT didn't."]}, "run_times": {"this_property": ["Our DFT code, r²SCAN+rVV10 single point with electric field gradients, 2 runs (10 atoms, 800 eV cutoff): 67 s (726 k-points) and 97 s (1,560 k-points) on 16 vCPUs (AMD EPYC).", "Our DFT code, r²SCAN+rVV10 single point (10 atoms, 360 k-points): 22 s on 16 vCPUs (AMD EPYC).", "Together these used 50 vCPU-minutes."]}}